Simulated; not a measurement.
{"formula": "FeCo6Ge", "space_group": "P-6m2", "property": "a calculation that gave no result", "of": {"calculation": "small strains"}, "method": {"name": "small strains, for the crystal as relaxed in r²SCAN", "program": "The DFT code for the ground state"}, "notes": ["The remaining notes are on the crystal's structure and ground state.", "r²SCAN puts the magnetic metals Cr, Fe and Co too low in energy beside many of their compounds, so one that has been made can seem unstable, most of all where that element is among its competing phases.", "r²SCAN can give a metal moments that are too large, or that the real one lacks, and can choose the wrong order."], "structure": {"cell": {"a": 5.008, "c": 4.107}, "sites": [["Fe", "1a", 0, 0, 0], ["Co", "3j", 0.5011, 0.4989, 0], ["Co", "3k", 0.833, 0.167, 0.5], ["Ge", "1d", "1/3", "2/3", 0.5]], "relaxed_in": "r²SCAN", "starting_structure": "a calculated one from the Alexandria database"}, "ground_state": {"method": "r²SCAN", "program": "dft", "energy_above_hull_meV_per_atom": 158, "magnetic_order": "ferromagnetic"}, "notes_on_the_results": {"notes": ["A strained cell's electrons did not reach self-consistency."]}, "run_times": {"this_calculation": ["r²SCAN relaxation in a fixed cell for the elastic constants, 2 runs (8 atoms, 3,332 k-points, spin-polarised): 2.0 min (3 steps) and 2.9 min (4 steps) on 16 vCPUs (AMD EPYC).", "r²SCAN relaxation in a fixed cell for the elastic constants, with its SCF unconverged, 4 runs (8 atoms, 3,332 k-points, spin-polarised, 5 steps): 41 to 81 min each on 16 vCPUs, summing to 3.6 h.", "Together these used 59 vCPU-hours."]}}